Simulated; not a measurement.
{"material": "amorphous Sb₃₁As₁₂Se₅₂Te₅", "family": "infrared chalcogenide glasses", "design": {"base": "Se", "second": "Te", "second_percent": 5, "third": "As", "third_percent": 12, "fourth": "Sb", "fourth_percent": 31}, "nominal_atomic_percent": {"As": 12.0, "Sb": 31.0, "Se": 52.0, "Te": 5.0}, "method": "One cell of this glass, which learned potentials quenched from the melt and DFT then relaxed. One cell's values scatter about the glass's. The melts were cooled under a load, which was chosen to bring six trial glasses near their measured densities. So fast a quench leaves more disorder than a real glass has, and the composition may really crystallise or unmix. VASP then calculated the cells in r²SCAN+rVV10 at one k-point, without spin. A learned potential proposes how the ions follow a strain or a field, and directions in which it slides are pinned. That can leave one cell's modulus a fifth too high. The moduli are Voigt's averages, an upper bound. Neighbours are counted within 0.4 Å of the sum of their covalent radii but not across four-membered rings, and their means are over the atoms. The mean bond length averages each kind of bond's median. The formation energy is from the elements' crystals and molecules, with no correction. The electrons' responses are plain r²SCAN's. The spectrum is of independent electrons on a finer mesh, with the empty bands raised by HSE06's shift. Tauc's line is fitted where α is 100,000 to 400,000 per cm. The index is at 1550 nm, from that spectrum alone. The index leaves out the defects' absorption, below the Tauc gap or under 0.25 eV in r²SCAN. A nearly gapless cell's index can be a fifth from the others'.", "check_against_measurements": {"summary": "Against measurements on chalcogenide films and glasses, this method's mean error, and its root-mean-square error in a change, were: density 3% low and 4% (32 cases, and 1 with no value); Young's modulus 14% low and 20% (32 cases); index 7% high and 11% (18 cases); dielectric constant κ 4% high and 24% (8 cases, and 2 with no value); Tauc gap 22% low and 29% (27 cases). Over amorphous materials of all sorts, they were 1% high and 2% for 50 bond lengths, and 1% high and 13% for 53 coordination numbers. Between like materials the Tauc gap did no better than predicting no change. There were too few cases to judge dielectric constant κ. No formation energy or thermal conductivity was compared.", "properties": {"density": {"bar": "met", "least_change_taken_as_resolved": "10%"}, "Young's modulus": {"bar": "missed, with an error in a change of 20%, against a bar of 13% and 44% for predicting no change", "least_change_taken_as_resolved": "22%"}, "refractive index": {"bar": "missed, with an error in a change of 11%, against a bar of 3.5% and 22% for predicting no change", "least_change_taken_as_resolved": "13%"}, "mean bond length": {"bar": "missed, with an error in a change of 2.7% among films, against a bar of 2% and 22% for predicting no change", "least_change_taken_as_resolved": "4%"}, "mean coordination number": {"bar": "missed, with an error in a change of 13% (15% among films), against a bar of 10% and 69% for predicting no change", "least_change_taken_as_resolved": "17%"}}, "failed": {"Tauc gap, between like materials": "an error in a change of 29%, against a bar of 9% and 24% for predicting no change"}}, "atoms_in_the_cell": {"As": 12, "Sb": 30, "Se": 51, "Te": 5}, "density_g_per_cm3": 5.134, "youngs_modulus_gpa": 18.49, "mean_coordination": 2.51, "mean_bond_length_angstrom": 2.614, "formation_energy_ev_per_atom": -0.12, "bulk_modulus_gpa": 15.518, "shear_modulus_gpa": 7.104, "failures": [], "structure_from_the_learned_potential": {"cubic_cell_side_angstrom": 14.347, "positions_angstrom": {"As": [[6.736, 4.357, 5.955], [1.773, 9.416, 7.991], [11.438, 2.919, 1.339], [2.248, 3.122, 13.641], [4.828, 14.263, 0.772], [8.854, 11.891, 7.875], [8.371, 5.31, 13.163], [11.346, 7.581, 8.227], [4.684, 10.773, 6.936], [0.849, 4.89, 5.171], [4.61, 4.549, 11.339], [3.655, 10.521, 9.175]], "Sb": [[6.702, 11.156, 1.6], [10.463, 11.529, 11.081], [10.506, 6.254, 1.799], [2.776, 10.082, 1.16], [3.101, 12.345, 12.283], [6.512, 8.981, 7.8], [12.105, 7.071, 5.644], [12.828, 14.234, 1.738], [6.191, 13.569, 4.743], [4.378, 6.024, 0.718], [7.063, 3.651, 8.575], [7.897, 1.549, 13.406], [9.568, 1.325, 5.223], [11.115, 2.915, 8.773], [4.65, 8.483, 11.902], [10.393, 11.506, 1.022], [14.195, 0.454, 11.645], [6.531, 13.179, 10.721], [9.333, 5.022, 5.695], [13.688, 10.408, 13.568], [6.503, 7.75, 3.695], [13.877, 10.813, 4.168], [14.295, 0.121, 5.418], [2.056, 1.949, 2.516], [0.12, 7.73, 10.655], [0.25, 3.097, 8.327], [13.275, 4.276, 12.324], [3.861, 2.29, 6.337], [0.702, 7.776, 3.024], [9.903, 8.306, 13.26]], "Se": [[3.011, 12.774, 9.725], [6.09, 5.426, 2.673], [5.578, 11.542, 12.557], [11.751, 9.579, 5.039], [11.179, 11.685, 8.472], [2.718, 9.371, 3.669], [7.806, 10.93, 9.93], [12.718, 5.661, 2.803], [9.063, 7.233, 4.323], [8.612, 3.426, 11.693], [12.196, 12.903, 3.938], [8.177, 7.114, 11.62], [5.139, 1.9, 8.562], [14.077, 9.863, 9.236], [8.791, 14.169, 11.696], [11.354, 5.637, 13.44], [2.4, 9.809, 12.24], [8.767, 10.746, 13.434], [12.054, 9.512, 1.091], [2.297, 7.404, 9.24], [3.132, 6.244, 12.21], [9.455, 3.893, 2.265], [12.337, 12.554, 12.895], [0.321, 7.065, 6.097], [5.617, 5.729, 9.549], [12.51, 3.371, 6.61], [8.811, 13.23, 4.857], [9.25, 1.354, 7.845], [7.111, 13.791, 1.447], [10.374, 0.726, 1.36], [5.505, 7.264, 6.02], [8.865, 10.413, 2.82], [9.485, 5.988, 8.126], [5.417, 11.237, 3.855], [12.356, 1.856, 12.78], [11.411, 9.078, 11.322], [1.764, 1.08, 7.431], [7.163, 2.25, 4.816], [1.886, 14.011, 3.751], [5.626, 12.948, 7.247], [1.613, 0.929, 0.147], [0.766, 11.814, 0.91], [2.096, 5.576, 3.259], [5.454, 8.297, 0.091], [12.861, 6.074, 9.362], [13.096, 2.16, 3.037], [8.637, 9.837, 6.598], [0.437, 4.49, 0.067], [4.678, 1.839, 2.186], [1.399, 7.976, 0.488], [5.97, 4.547, 13.519]], "Te": [[12.988, 0.643, 9.036], [0.43, 11.982, 6.602], [5.151, 1.059, 12.683], [2.741, 4.786, 7.081], [1.876, 2.445, 11.084]]}}, "structure_relaxed_by_dft": {"cubic_cell_side_angstrom": 14.392, "positions_angstrom": {"As": [[6.671, 4.199, 6.267], [1.637, 9.382, 8.089], [11.586, 3.012, 1.193], [2.381, 3.326, 14.096], [4.811, 14.275, 0.724], [8.721, 11.885, 7.651], [8.912, 5.539, 13.473], [11.149, 7.661, 8.232], [4.569, 10.717, 6.875], [0.7, 4.964, 5.254], [4.647, 4.516, 11.553], [3.607, 10.505, 9.194]], "Sb": [[6.817, 11.183, 1.372], [10.46, 11.746, 10.692], [10.971, 6.529, 1.863], [2.917, 10.05, 1.225], [3.248, 12.414, 12.325], [6.427, 8.982, 7.831], [11.955, 7.104, 5.681], [13.682, 14.284, 1.893], [6.229, 13.448, 4.662], [4.483, 5.871, 0.718], [6.927, 3.424, 8.869], [8.277, 1.744, 13.784], [9.531, 1.234, 5.416], [11.082, 2.478, 8.919], [4.815, 8.405, 12.094], [10.494, 11.784, 0.959], [14.281, 0.11, 11.689], [6.567, 13.626, 10.92], [9.164, 5.072, 5.834], [13.903, 10.583, 13.471], [6.193, 7.619, 3.889], [13.808, 10.778, 4.09], [13.991, 14.333, 5.544], [2.354, 2.523, 2.266], [14.281, 7.691, 10.728], [0.316, 2.722, 8.35], [13.718, 3.98, 11.91], [3.781, 2.233, 6.29], [0.646, 7.771, 2.997], [9.938, 8.665, 13.349]], "Se": [[2.969, 12.745, 9.729], [5.917, 5.24, 2.86], [5.734, 11.657, 12.482], [11.635, 9.573, 4.921], [11.09, 11.599, 8.115], [2.666, 9.452, 3.714], [7.979, 11.096, 9.918], [13.198, 5.578, 2.622], [8.723, 7.196, 4.369], [9.334, 3.571, 12.18], [12.206, 12.878, 3.774], [8.385, 7.191, 11.782], [4.839, 1.865, 8.648], [14.03, 9.897, 9.364], [8.861, 0.119, 11.801], [11.404, 6.098, 13.638], [2.606, 9.803, 12.329], [8.899, 11.184, 13.323], [12.242, 9.814, 0.96], [2.127, 7.36, 9.327], [3.2, 6.296, 12.289], [9.799, 4.215, 2.282], [12.58, 12.793, 12.916], [0.109, 7.136, 6.185], [5.67, 5.631, 9.689], [12.086, 3.236, 6.739], [8.849, 13.174, 4.778], [9.122, 1.008, 7.996], [7.141, 13.833, 1.316], [10.264, 0.99, 1.035], [5.317, 7.152, 6.291], [8.989, 10.442, 2.589], [9.21, 6.191, 8.204], [5.555, 11.15, 3.7], [12.591, 1.75, 12.708], [11.477, 9.356, 11.363], [1.783, 0.776, 7.273], [7.104, 2.156, 5.031], [1.311, 14.06, 3.586], [5.589, 12.857, 7.182], [1.725, 0.995, 0.233], [0.993, 11.895, 0.791], [2.255, 5.77, 3.607], [5.548, 8.226, 0.265], [12.627, 6.133, 9.404], [13.034, 2.188, 2.993], [8.417, 9.796, 6.413], [0.369, 4.559, 14.23], [4.892, 1.819, 2.151], [1.419, 8.025, 0.501], [6.122, 4.536, 13.547]], "Te": [[13.034, 0.258, 9.063], [0.37, 11.856, 6.574], [4.939, 0.967, 12.654], [2.546, 4.637, 7.211], [1.688, 2.76, 10.911]]}}, "run_times": ["melt and quench on a learned NEP in LAMMPS, and an anneal on PET-MAD-S 1.6, 6 runs (98 to 102 atoms): 1,132 to 1,715 s each on 4 vCPUs (AMD EPYC).", "r²SCAN+rVV10 relaxation in VASP, 6 runs (98 to 102 atoms): 338 to 1,328 s each on 16 vCPUs (AMD EPYC).", "r²SCAN response to a field in VASP, 4 runs (98 to 102 atoms): 1,167 to 1,366 s each on 16 vCPUs (AMD EPYC, Intel Xeon).", "r²SCAN+rVV10 force constants in VASP, 4 runs (98 to 102 atoms): 364 to 482 s each on 16 vCPUs (AMD EPYC, Intel Xeon).", "r²SCAN+rVV10 elastic constants in VASP, 6 runs (98 to 102 atoms): 651 to 1,120 s each on 16 vCPUs (AMD EPYC, Intel Xeon).", "HSE06 levels in VASP, 4 runs (98 to 102 atoms): 163 to 256 s each on 16 vCPUs (AMD EPYC, Intel Xeon).", "r²SCAN optical spectrum in VASP, 4 runs (98 to 102 atoms): 369 to 708 s each on 16 vCPUs (AMD EPYC, Intel Xeon)."]}